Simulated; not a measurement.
{"formula": "CsBa2Mn2H11", "space_group": "I4/mmm", "property": "orbital make-up of the electronic states", "method": {"name": "r²SCAN, with Löwdin's projections of the states", "program": "our DFT code", "known_error": "In our tests on 61 crystals, our DFT code and VASP agreed within 0.05 eV on a centre and 1 point on a share nine times in ten, but another choice of orbitals often changes a share by 10 to 60% of itself, and typically moves a centre by 0.1 eV, or by 0.3 for an early metal's d and 0.7 for a metal's p."}, "notes": ["Our DFT code projects the states on free atoms' orbitals, made orthogonal by Löwdin's method, and our own script averages over energy, so counts and shares are approximate.", "A shell's centre is the mean energy of the middle 80% of its filled states, over all its element's atoms, and its marks are the means around their 10% and 90% points. Its count includes its share of the bonds, so a formally empty shell has one too.", "Energies are from the Fermi level, and states are counted down to −12 eV, or −17 for Cs 5p and Ba 5p. A shell may have gaps between its marks, so its centre is a mean and needn't be a level. Weight in a distant band can pull a mark far out, and the centre too.", "Densities of states are of both spins, and are converged to about 5%, except beside narrow peaks and in dips. Those at the Fermi level are averaged over about 0.1 eV, so beside a steep edge they take in its tail.", "The empty d shell of Cs isn't projected on, though those of Ca, Sr and Ba are. So the other atoms' figures take in part of that weight, and can read up to about a fifth higher than they would beside one of those three.", "The rest of the states lies in shells that aren't named, such as most elements' outer s, or in no orbital, as between the atoms. Most metals' empty p shells aren't projected on, so their neighbours' counts and shares take in part of that weight.", "The empty d shell of Ba is projected on for the shares, and not for the counts.", "The d shell of Ba is wide enough to take in part of the neighbours' states, so its weight at the Fermi level can be too high.", "These states are calculated without spin–orbit coupling, which would split Ba 5p and Cs 5p.", "The remaining notes are on the crystal's structure and ground state.", "r²SCAN can give a metal moments that are too large, or that the real one lacks, and can choose the wrong order."], "caution": "The crystal's structure or ground state is in some doubt; see the notes after the results.", "values": {"filled_shells": {"Cs 5p": {"electrons_per_atom": 6.0, "centre_eV": -9.77, "lower_mark_eV": -9.8, "upper_mark_eV": -9.6}, "Ba 5p": {"electrons_per_atom": 6.0, "centre_eV": -13.83, "lower_mark_eV": -14.1, "upper_mark_eV": -13.0}, "Mn 3d": {"electrons_per_atom": 5.3, "centre_eV": -4.37, "lower_mark_eV": -5.6, "upper_mark_eV": -2.9}, "H 1s": {"electrons_per_atom": 1.5, "centre_eV": -4.29, "lower_mark_eV": -6.4, "upper_mark_eV": -2.8}}, "states_at_the_fermi_level_per_eV_per_atom": 0.091, "mean_states_per_eV_per_atom_in_ranges_from_the_fermi_level": {"−1.5 to 0 eV": 0.083, "−0.3 to 0 eV": 0.17, "0 to 0.3 eV": 0.16, "0 to 1.5 eV": 0.37}, "shares_at_the_fermi_level_percent": {"H 1s": 35, "Ba 5d": 30, "Mn 3d": 30, "the rest": 5}, "states_at_the_fermi_level_per_eV_per_atom_of_its_element": {"Ba 5d": 0.22, "Mn 3d": 0.22, "H 1s": 0.046}}, "structure": {"cell": {"a": 5.906, "c": 14.531}, "sites": [["Cs", "2a", 0, 0, 0], ["Ba", "4d", 0, 0.5, 0.25], ["Mn", "4e", 0, 0, 0.3789], ["H", "2b", 0, 0, 0.5], ["H", "4e", 0, 0, 0.2549], ["H", "16m", 0.2061, 0.2061, 0.3679]], "relaxed_in": "r²SCAN", "starting_structure": "a calculated one, made by putting other elements into a structure from the Materials Project or the Crystallography Open Database and relaxing it with the learned potential PET-OMat"}, "ground_state": {"method": "r²SCAN", "program": "our DFT code", "energy_above_hull_meV_per_atom": 35, "magnetic_order": "ferromagnetic"}, "notes_on_the_results": {"notes": ["Within 1.5 eV of the Fermi level the density of states, per eV and atom and averaged over about 0.1 eV, is highest (0.68) at +0.75 eV. It stays above half of that from +0.33 to +1.23 eV. Unaveraged, it is under 0.002, as in a gap or a very light band, from about −0.87 to −0.62 eV.", "The remaining notes are on the crystal's structure and ground state.", "The ground state's bands, in r²SCAN, touch or overlap only slightly, and that functional can close a real gap."]}, "run_times": {"this_property": ["Our DFT code, r²SCAN single point with density of states, 2 runs (16 atoms, 7×7×7 k-mesh, 12×12×12 k-mesh for the density of states, spin-polarised): 48 to 69 s each on 16 vCPUs (Intel Xeon).", "Of these, the runs added for the analysis of the shells (methods run: r²SCAN) used 13 vCPU-minutes.", "Of these, the runs added for the analysis of the Fermi level (methods run: r²SCAN) used 18 vCPU-minutes.", "A calculation may also rest on runs that weren't added for it."]}}